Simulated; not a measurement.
{"formula": "PdTiF6", "space_group": "R-3", "property": "magnetic ordering temperature, exchange couplings and magnons", "method": {"name": "r²SCAN fit to collinear orders' energies, with a classical Monte Carlo", "program": "The DFT code and UppASD 6.0.2", "known_error": "On insulators in our tests, it came within a quarter of the measured ordering temperature for 8 of 17, and was mostly too high."}, "notes": ["The couplings are from the energies of collinear orders, with the relaxed crystal held. 18 runs were made, in cells of up to 32 atoms. The k-meshes have 24 to 49 points.", "The magnons are from linear spin-wave theory without anisotropy.", "The Curie–Weiss temperature is much rougher than an ordering temperature, and can have the wrong sign where couplings compete.", "A coupling's neighbours are the number of such pairs that an atom of its first site has, on average.", "With the same couplings, quantum spins S would have mean-field and Curie–Weiss temperatures (S + 1)/S times as large as these classical ones.", "The remaining notes are on the crystal's structure and ground state.", "r²SCAN can choose the wrong magnetic order, or give one to a crystal that really has none."], "caution": "The crystal's structure or ground state is in some doubt; see the notes after the results.", "structure": {"cell": {"a": 5.152, "c": 14.113}, "sites": [["Pd", "3a", 0, 0, 0], ["Ti", "3b", 0, 0, 0.5], ["F", "18f", 0.0276, 0.3801, 0.2435]], "relaxed_in": "r²SCAN", "starting_structure": "a calculated one, made by putting other elements into a structure from the Materials Project or the Crystallography Open Database and relaxing it with the learned potential PET-OMat"}, "values": {"neel_temperature_K": 25, "mean_field_temperature_K": 33, "curie_weiss_temperature_K": -40, "model_keeps_the_order": true, "magnon_bandwidth_meV": 9.5, "fastest_magnon_speed_km_per_s": 6.1, "mean_spins_with_what_they_induce_μB": {"Pd": 2.0}, "chief_couplings": [{"pair": "Pd–Pd", "distance_Å": 5.15, "neighbours": 6, "spins": "67% opposed", "J_meV": -0.44}, {"pair": "Pd–Pd", "distance_Å": 5.57, "neighbours": 6, "spins": "33% opposed", "J_meV": -0.02}, {"pair": "Pd–Pd", "distance_Å": 7.58, "neighbours": 6, "spins": "opposed", "J_meV": -1.28}]}, "ground_state": {"method": "r²SCAN", "program": "dft", "energy_above_hull_meV_per_atom": 0, "magnetic_order": "antiferromagnetic"}, "notes_on_the_results": {"notes": ["They are fitted to E = −Σ J e·e over pairs of unit vectors, so a positive J favours parallel spins. There are 6 couplings, out to 9.2 Å, which take in those of longer bonds. Of the couplings, 3 are too small to tell from none, and taken as none. The fit misses the energies by 0.01 meV per spin, where those energies span 9.5 meV per spin.", "All of one atom's couplings add up to: Pd +8.49 meV. In such a sum each counts as positive where it favours this order. In the model, parallel spins lie 9.5 meV per spin above this order, with the structure held.", "In the model this order is stable against every small turn, so no spiral, canting or other order lies lower.", "The remaining notes are on the crystal's structure and ground state.", "Without a U, the gap in r²SCAN of a compound with moments on an open d shell can be several times too narrow."]}, "run_times": {"this_property": ["r²SCAN single point, 16 runs (spin-polarised): from 8 s (16 atoms, 48 k-points) to 18 s (32 atoms, 24 k-points) on 16 vCPUs (AMD EPYC), summing to 3.2 min.", "r²SCAN single point, 2 runs (16 atoms, 49 k-points, spin-polarised): 9 to 12 s each on 4 vCPUs (AMD EPYC).", "UppASD, classical Heisenberg Monte Carlo temperature scan with the model's ground state and spin waves (2 spins and 18 couplings per cell, supercells of some thousands of spins): 27 s on 16 vCPUs (AMD EPYC).", "Together these used 60 vCPU-minutes."]}}